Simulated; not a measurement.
{"formula": "Ag2Bi2Al2S3Cl8", "space_group": "P-62c", "property": "orbital make-up of the electronic states", "method": {"name": "r²SCAN+rVV10, with Löwdin's projections of the states", "program": "our DFT code", "known_error": "In our tests on 61 crystals, our DFT code and VASP agreed within 0.05 eV on a centre and 1 point on a share nine times in ten, but another choice of orbitals often changes a share by 10 to 60% of itself, and typically moves a centre by 0.1 eV, or by 0.3 for an early metal's d and 0.7 for a metal's p."}, "notes": ["Our DFT code projects the states on free atoms' orbitals, made orthogonal by Löwdin's method, and our own script averages over energy, so counts and shares are approximate.", "A shell's centre is the mean energy of the middle 80% of its filled states, over all its element's atoms, and its marks are the means around their 10% and 90% points. Its count includes its share of the bonds, so a formally empty shell has one too.", "Energies are from the valence-band top, and states are counted down to −12 eV, or −17 for Bi 6s, Bi 6p, Al 3p, S 3p and Cl 3p. A shell may have gaps between its marks, so its centre is a mean and needn't be a level. Weight in a distant band can pull a mark far out, and the centre too.", "The shares of the highest filled and the lowest empty state are means over any states that are degenerate with them. Those within 0.3 eV can differ, since a flatter band nearby can outweigh that state.", "The rest of the states lies in shells that aren't named, such as most elements' outer s, or in no orbital, as between the atoms. Most metals' empty p shells aren't projected on, so their neighbours' counts and shares take in part of that weight.", "These states are calculated without spin–orbit coupling, which would split Bi 6p.", "The remaining notes are on the crystal's structure and ground state.", "r²SCAN+rVV10 puts Cu's and Ag's filled d levels too high, so such a compound's gap is typically 1 to 2 eV too narrow, and can close.", "With spin–orbit coupling a gap in r²SCAN+rVV10 is usually too narrow, so it needn't be nearer the real one than the gap without."], "caution": "The crystal's structure or ground state is in some doubt; see the notes after the results.", "structure": {"cell": {"a": 6.892, "c": 22.016}, "sites": [["Ag", "2b", 0, 0, 0.25], ["Ag", "2c", "1/3", "2/3", 0.25], ["Bi", "4f", "1/3", "2/3", 0.6709], ["Al", "4f", "1/3", "2/3", 0.0802], ["S", "6h", 0.3794, 0.0475, 0.25], ["Cl", "4f", "1/3", "2/3", 0.5157], ["Cl", "12i", 0.099, 0.7592, 0.1165]], "relaxed_in": "r²SCAN+rVV10", "starting_structure": "a calculated one from the Materials Project"}, "values": {"filled_shells": {"Ag 4d": {"electrons_per_atom": 9.8, "centre_eV": -3.09, "lower_mark_eV": -4.5, "upper_mark_eV": -1.5}, "Bi 6s": {"electrons_per_atom": 1.9, "centre_eV": -10.57, "lower_mark_eV": -14.3, "upper_mark_eV": -4.9}, "Bi 6p": {"electrons_per_atom": 2.1, "centre_eV": null, "lower_mark_eV": null, "upper_mark_eV": -1.6}, "Al 3p": {"electrons_per_atom": 1.5, "centre_eV": null, "lower_mark_eV": null, "upper_mark_eV": -3.6}, "S 3p": {"electrons_per_atom": 4.7, "centre_eV": -3.14, "lower_mark_eV": -5.6, "upper_mark_eV": -0.9}, "Cl 3p": {"electrons_per_atom": 5.5, "centre_eV": -3.35, "lower_mark_eV": -5.3, "upper_mark_eV": -2.1}}, "shares_within_0.3_eV_of_the_valence_band_top_percent": {"S 3p": 59, "Ag 4d": 33, "Bi 6p": 2, "Cl 3p": 1, "the rest": 4}, "shares_within_0.3_eV_of_the_conduction_band_bottom_percent": {"Bi 6p": 62, "S 3p": 13, "Cl 3p": 5, "Al 3p": 1, "Ag 4d": 1, "the rest": 17}, "shares_of_the_highest_filled_state_percent": {"S 3p": 61, "Ag 4d": 34, "Bi 6p": 1, "the rest": 3}, "shares_of_the_lowest_empty_state_percent": {"Bi 6p": 61, "S 3p": 16, "Bi 6s": 3, "Cl 3p": 2, "the rest": 19}}, "ground_state": {"method": "r²SCAN+rVV10", "program": "our DFT code", "energy_above_hull_meV_per_atom": 6, "magnetic_order": "none"}, "notes_on_the_results": {"notes": ["Part of Bi 6p lies far down, among the s bands, which pull its lower mark down to −12.1 eV, and can pull its centre too, which comes out at −4.49 eV, so neither is given as a value.", "Part of Al 3p lies far down, among the s bands, which pull its lower mark down to −15.8 eV, and can pull its centre too, which comes out at −9.17 eV, so neither is given as a value.", "The remaining notes are on the crystal's structure and ground state.", "The ground state's band edges weren't searched for again with spin–orbit coupling, so its gap with that may be too wide."]}, "run_times": {"this_property": ["Our DFT code, r²SCAN+rVV10 single point with density of states (34 atoms, 75 k-points, 300-point k-mesh for the density of states): 1.8 min on 16 vCPUs (AMD EPYC)."]}}